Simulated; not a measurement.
{"formula": "Tb4RhCd", "space_group": "F-43m", "property": "Bader charges", "method": {"name": "r²SCAN, with Bader's analysis of the density", "program": "our DFT code", "known_error": "In our tests on ten compounds of lanthanides with 4f in the core, our DFT code's charge on the lanthanide was 0.03 to 0.08 e higher than VASP's, and no other element's differed by more."}, "notes": ["Sites are numbered by element in the order of the structure's list, and are given only where an element's atoms differ by 0.05 e or more.", "A Bader charge is not an oxidation state: in a salt it's usually smaller, and in an alloy it also counts how the atoms share the space.", "Our own script averages the atoms' charges, and gives any maximum of the density on a bond between two like atoms of a non-metal or metalloid to those atoms.", "Electrons between the atoms, as in an electride, count as an atom's unless the density has a maximum there.", "The remaining notes are on the crystal's structure and ground state.", "Tb is calculated as trivalent, with its 4f electrons held in the core, so their moment and levels are left out. Its PAW file is pslibrary's, regenerated with an added f projector that was set by agreement with VASP."], "structure": {"cell": {"a": 13.58}, "sites": [["Tb", "16e", 0.0992, 0.0992, 0.0992], ["Tb", "24f", 0.3132, 0, 0], ["Tb", "24g", 0.5603, 0.25, 0.25], ["Rh", "16e", 0.8922, 0.8922, 0.8922], ["Cd", "16e", 0.3303, 0.3303, 0.3303]], "relaxed_in": "r²SCAN", "starting_structure": "a calculated one from the Materials Project"}, "values": {"mean_charges_e": {"Tb": 0.93, "Rh": -2.34, "Cd": -1.36}, "charges_of_unlike_sites_e": {"Tb1": 1.18, "Tb2": 0.69, "Tb3": 1.02}, "mean_basin_volumes_Å3": {"Tb": 23.2, "Rh": 31.1, "Cd": 32.0}, "electrons_outside_the_atoms_per_formula_unit": null}, "ground_state": {"method": "r²SCAN", "program": "our DFT code", "energy_above_hull_meV_per_atom": 0, "magnetic_order_without_4f_moments": "none"}, "notes_on_the_results": {"notes": ["The density has maxima away from the nuclei, whose electrons belong to no atom.", "Some maxima of the density away from the nuclei are so faint that a small change of the density could remove them, so we give no value for the electrons outside the atoms. Summed over a formula unit's atoms, the charges equal the number of those electrons, so the mean charges share that doubt.", "The remaining notes are on the crystal's structure and ground state.", "In r²SCAN the crystal came out without moments, but a metal with much Tb can have a lower state with weak 5d moments, as the element has. Its formation energy, and any height above the hull, would then be slightly too high."]}, "run_times": {"this_property": ["Our DFT code, r²SCAN single point with Bader charges (24 atoms, 5×5×5 k-mesh): 1.8 min on 4 vCPUs (AMD EPYC)."]}}